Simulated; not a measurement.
{"formula": "TiO2", "space_group": "P4_2/mnm", "property": "the elastic constants, and the bulk, shear and Young's moduli, in a hybrid", "method": {"name": "small strains in a hybrid, starting from the crystal as relaxed in PBE0", "program": "dft", "run_in": "PBE0", "as_run": ["The DFT code strained the relaxed crystal in PBE0. Its stresses are corrected for a coarse k-mesh by runs of r²SCAN."], "in_general": "The crystal is strained slightly along each independent direction, in the hybrid that relaxed it and its own magnetic order. Each cell's atoms are relaxed on a coarse k-mesh, and r²SCAN's change of stress on a fine one corrects for that, except in a magnetic or correlated insulator, or where a strain nearly closes r²SCAN's gap. The moduli are Hill's means at 0 K. The DFT code relaxes the crystal and each strained cell's atoms, and gives the stresses. Our own scripts combine them and fit the constants."}, "notes": ["The DFT code strained the relaxed crystal in PBE0. Its stresses are corrected for a coarse k-mesh by runs of r²SCAN."], "values": {"bulk_modulus_in_GPa": 242, "shear_modulus_in_GPa": 127, "Young's_modulus_in_GPa": 325}, "structure": {"cell": {"a": 4.579, "c": 2.944}, "sites": [["Ti", "2a", 0, 0, 0], ["O", "4f", 0.3053, 0.3053, 0]], "relaxed_in": "PBE0", "starting_structure": "a measured one from the Crystallography Open Database"}, "notes_on_the_results": {"notes": ["Elastic constants in GPa (atoms relaxed under strains of about 1%, x along a and y in the plane of a and b): C₁₁ = 303, C₁₂ = 196, C₁₃ = 173, C₃₃ = 543, C₄₄ = 133, C₆₆ = 244.", "A polycrystal, by Hill's mean: bulk modulus 242 GPa, shear modulus 127 GPa, Young's modulus 325 GPa, Poisson's ratio 0.28.", "Held at the hybrid's lattice and not its own, and with its atoms relaxed, r²SCAN gives a bulk modulus of 247 GPa and a shear modulus of 120 GPa."]}, "run_times": {"this_calculation": ["r²SCAN relaxation in a fixed cell for the elastic constants, 5 runs (6 atoms, 300 k-points): from 9 s (3 steps) to 33 s (4 steps) on 4 vCPUs, summing to 1.7 min.", "PBE0 relaxation in a fixed cell for the elastic constants, 4 runs (6 atoms, 108 k-points): from 42 s to 62 s (both of those: 3 steps) on 16 vCPUs (AMD EPYC), summing to 3.8 min.", "r²SCAN single point for the elastic constants, 8 runs (6 atoms): from 3 s (108 k-points) to 8 s (300 k-points) on 4 vCPUs, summing to 37 s.", "Together these used 70 vCPU-minutes."]}}